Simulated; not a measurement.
{"title": "HF turning OH into H₂O, on bare monoclinic HfO₂(-111) (after 1 HF)", "sort": "an anion's removal by an acid", "process": "chemical etching, by neutral molecules or atoms in a vacuum, with no ions, light or solvent", "equation": "*Hf + *OH + HF(g) → *Hf–F + H₂O(g)", "notation": "A star marks an atom that is bound to the rest of the solid, a dot a dangling bond, and (g) one molecule or atom in the gas. A cation is written with every halogen that touches it, shared ones included, and without its other anions, so that isn't its valence.", "surface": "bare monoclinic HfO₂(-111). The surface had already been through *Hf + *O + HF(g) → *Hf–F + *O–H. Each earlier step gave the lowest such product that a search found, whatever its barrier.", "molecules": ["HF, hydrogen fluoride"], "series": [{"series": "A molecule parts over two of the surface's atoms (the etchant: HF; the proton's relay: none; the earlier steps: 1 × HF on one anion; the atoms to which its halves are drawn: a cation and OH)", "what_changes": "the surface and its site", "here": "bare monoclinic HfO₂(-111); Hf and OH"}, {"series": "A molecule parts over two of the surface's atoms (the etchant: HX; the proton's relay: none; the surface: bare monoclinic HfO₂(-111); the earlier steps: 1 × HX on one O; the atoms to which its halves are drawn: Hf and OH)", "what_changes": "the halogen X", "here": "F"}], "method": {"slab": "The slab was cut from the bulk crystal, with 3 trilayers, of which the lowest is held. Its back is bare and relaxed. For this record DFT relaxed all but the 36 held atoms of the slab's 110 (Hf₃₆HO₇₂F), in a periodic cell of 11.87 by 12.09 Å at 114° (1.31 nm²) that is 25 Å high.", "dft": "Plane-wave PAW DFT, with a cutoff of 570 eV (around which the plane waves fade out), the Γ point alone, Gaussian smearing of 0.01 eV and a dipole correction. Each gas is one molecule in a box, at the same cutoff. Structures were converged on r²SCAN+rVV10's own forces, to 0.03 eV/Å unless a doubt says otherwise, by our optimiser, in which a learned potential only chooses the next point. Each energy is then a single point with a search for lower electronic states, magnetic ones included. The values in HSE06-D3(BJ), rev-vdW-DF2, RPBE and ωB97M-V are such single points on r²SCAN+rVV10's structures, and not those methods' own minima or saddles. RPBE has no dispersion term, so can put a state that dispersion binds, as it does a large adsorbed molecule, far too high.", "search": "Paths were searched with the potential PET-MAD (PET-MAD-S 1.6, learned from r²SCAN without spin), with D3(BJ) added. From 3 choices of reacting atoms it relaxed 97 poses with the bonds half made, tried to climb from 4 of them to saddles, and drove the bonds from 10 other starts, and found 9 paths, repeats included. The choices were of these sorts: over two bonded atoms; over two atoms that aren't bonded. One of the lowest paths was then tried in DFT. A lower path, or another reaction altogether, may exist. Any barrier between the gas and the path's start wasn't searched for in DFT. Beside those counts, a second search from 23 new starts, with another learned potential, offered DFT two further paths. DFT also relaxed an adsorbed form that an earlier search had met on this surface, for this step or another. That gave the adsorbed complex.", "zero_point_terms": "They are harmonic, from the vibrations of 11 atoms at and around the reacting bonds, with all the others held."}, "known_errors": ["This sort of step hasn't been checked against measurements. Where 17 saddles from the same search were set against experiments, mostly for small molecules on silicon and metals, r²SCAN+rVV10's energy from the gas was off by 0.38 eV on average (70% of their mean size), and too low in 16.", "In a random 44 steps with a whole barrier, a harder search from another seed moved that by a mean 0.04 eV (3%), and lowered no highest saddle by over 0.05 eV, but in two it found only a barrier 0.3 or 0.5 eV (5 or 48%) higher. Of eight with a partial or stray path, it lowered one by 1.05 eV (75% of those barriers' mean). Of 11 with no barrier, it gave a saddle in one. ", "Energies are electronic ones, extrapolated to no smearing, with no zero-point, thermal or entropy terms and no spin–orbit coupling. They hold for this slab and coverage, and the slab's size wasn't varied for this case.", "A surface that earlier steps prepared may not be in its lowest form. "], "reacting_bonds": {"mechanism_searched": "The molecule's F goes to Hf. Its H goes to OH, which leaves as H₂O.", "site_and_mechanism": "over two bonded atoms", "bonds_to_form": ["Hf99–F111", "O106–H112"], "bonds_to_break": ["F111–H112"], "bonds_free_to_break_or_stay": ["O106–Hf82", "O106–Hf99"]}, "outcome": "No barrier was found along this path. DFT followed it downhill to the reacted state. It starts 0.17 eV below the reactants apart, with the gas's nearest atom 2.6 Å from one of the surface's. The gas can also stay whole, as the adsorbed complex, and the barrier from that is unknown. The step's largest rise is from the path's end to the products apart. Once what leaves is taken away, F111 moves by 2.3 Å and bonds to Hf82. No path with both motions was calculated, and one may rise higher.", "values": [{"quantity": "barrier from the path's start to its end", "definition": "No saddle was found, in r²SCAN+rVV10. The other methods didn't test that.", "eV": {"r²SCAN+rVV10": 0.0}}, {"quantity": "largest rise", "definition": "Each method's own largest rise from one state to a later one, between the reactants and the products, among the states that it calculated. In r²SCAN+rVV10 it's from the path's end to the products apart.", "eV": {"r²SCAN+rVV10": 0.85, "HSE06-D3(BJ)": 0.84, "rev-vdW-DF2": 0.71, "RPBE": 0.2, "ωB97M-V": 0.7}, "agreement": "The slab's 4 methods with dispersion span 0.15 eV, or 18% of r²SCAN+rVV10's value.", "zero_point_term_to_add_eV": {"r²SCAN+rVV10": -0.13}}, {"quantity": "adsorption energy", "definition": "The energy of the adsorbed complex less that of the reactants apart. It's negative where the gas binds, before it reacts. Only places near the reacting sites were searched.", "eV": {"r²SCAN+rVV10": -1.29, "HSE06-D3(BJ)": -1.13, "rev-vdW-DF2": -1.11, "RPBE": -0.65, "ωB97M-V": -1.21}, "agreement": "The slab's 4 methods with dispersion agree on the sign, and span 0.18 eV, or 14% of r²SCAN+rVV10's value. RPBE, without dispersion, has the same sign as r²SCAN+rVV10.", "zero_point_term_to_add_eV": {"r²SCAN+rVV10": 0.04}}, {"quantity": "reaction energy", "definition": "The energy of the products apart less that of the reactants apart. It's negative where the step releases energy. The surface after was relaxed from this path's end, and may not be in its lowest form.", "eV": {"r²SCAN+rVV10": -0.35, "HSE06-D3(BJ)": -0.22, "rev-vdW-DF2": -0.3, "RPBE": -0.35, "ωB97M-V": -0.35}, "agreement": "The slab's 4 methods with dispersion agree on the sign, and span 0.13 eV, or 37% of r²SCAN+rVV10's value. RPBE, without dispersion, has the same sign as r²SCAN+rVV10.", "zero_point_term_to_add_eV": {"r²SCAN+rVV10": -0.01}}, {"quantity": "reaction energy to the lowest product found", "definition": "The same equation's energy, to the lowest product found, which another step's search on this surface had reached, and DFT relaxed again here. No path to that product was calculated. This case's series take this value. Its route or site: over two bonded atoms. In it Hf82 is bonded to O85, O103, F111, O64, O76, O79 and O75; Hf99 is bonded to O75, O78, O102, F111, O96 and O105; F111 is bonded to Hf82 and Hf99. The lowest product also has Hf89–F109 formed, and Hf88–F109 parted, which its energy includes.", "eV": {"r²SCAN+rVV10": -0.46, "HSE06-D3(BJ)": -0.32, "rev-vdW-DF2": -0.4, "RPBE": -0.43, "ωB97M-V": -0.47}, "agreement": "The slab's 4 methods with dispersion agree on the sign, and span 0.15 eV, or 33% of r²SCAN+rVV10's value. RPBE, without dispersion, has the same sign as r²SCAN+rVV10."}, {"quantity": "reaction energy before anything leaves", "definition": "The energy of the path's end less that of the reactants apart.", "eV": {"r²SCAN+rVV10": -1.2, "HSE06-D3(BJ)": -1.06, "rev-vdW-DF2": -1.01, "RPBE": -0.55, "ωB97M-V": -1.05}, "agreement": "The slab's 4 methods with dispersion agree on the sign, and span 0.19 eV, or 16% of r²SCAN+rVV10's value. RPBE, without dispersion, has the same sign as r²SCAN+rVV10.", "zero_point_term_to_add_eV": {"r²SCAN+rVV10": 0.12}}, {"quantity": "desorption energy of what leaves", "definition": "The energy of the products apart less that of the path's end. It includes the surface's relaxation afterwards, and no barrier to it was searched for.", "eV": {"r²SCAN+rVV10": 0.85, "HSE06-D3(BJ)": 0.84, "rev-vdW-DF2": 0.71, "RPBE": 0.2, "ωB97M-V": 0.7}, "agreement": "The slab's 4 methods with dispersion agree on the sign, and span 0.15 eV, or 18% of r²SCAN+rVV10's value. RPBE, without dispersion, has the same sign as r²SCAN+rVV10.", "zero_point_term_to_add_eV": {"r²SCAN+rVV10": -0.13}}], "states": {"about": "All of these are r²SCAN+rVV10's, unless a key names another method. An atom's number is its place in the cell, and a bonded neighbour is any atom within about 1.3 times the sum of the covalent radii, which at a saddle can be a mere contact. Energies count from the surface before the step, with any arriving gas far away. Stiff vibrations are the harmonic ones above 1300 cm⁻¹, of the atoms around the reacting bonds alone. A slab's gap and edges are those of the whole thin slab at its k-points, surface states and underside included, so they aren't the material's own. Where a molecule has no bound empty level, its LUMO is a state of its box. The dipole is the whole cell's, and is positive where its positive end is on top.", "in_order": [{"state": "the surface before the step", "is": "a minimum", "lengths_Å": {"O106–Hf82": 2.19, "O106–Hf99": 2.14}, "stiff_vibrations_per_cm": [3612], "bonded_neighbours_Å": {"Hf82": "O85 2.06, O103 2.08, O75 2.17, O76 2.18, O79 2.19, O106 2.19, O64 2.20", "Hf99": "O75 2.00, O96 2.03, O78 2.11, O106 2.14, O105 2.20, O102 2.24", "O106": "H110 0.97, Hf99 2.14, Hf82 2.19"}, "bader_charges_e": {"Hf82": 2.72, "Hf99": 2.73, "O106": -1.31}, "gap_eV": {"r²SCAN+rVV10": 4.56, "HSE06-D3(BJ)": 5.69}, "band_edges_from_the_vacuum_eV": {"r²SCAN+rVV10": {"highest_filled": -6.99, "lowest_empty": -2.43}, "HSE06-D3(BJ)": {"highest_filled": -7.68, "lowest_empty": -1.99}}, "dipole_e_Å": -0.09}, {"state": "the arriving gas", "is": "a molecule of HF", "lengths_Å": {"F111–H112": 0.92}, "stiff_vibrations_per_cm": [4095], "bonded_neighbours_Å": {"F111": "H112 0.92", "H112": "F111 0.92"}, "bader_charges_e": {"F111": -0.72, "H112": 0.72}, "homo_lumo_gap_eV": {"r²SCAN+rVV10": 9.73, "HSE06-D3(BJ)": 10.74}}, {"state": "the adsorbed complex", "is": "a minimum off the path, the lowest that was found with the gas whole, which may lie at another site", "energy_eV": -1.29, "lengths_Å": {"F111–H112": 1.05, "F111–Hf93": 2.19, "H112–F109": 1.28}, "stiff_vibrations_per_cm": [1967, 3830], "bonded_neighbours_Å": {"Hf93": "O72 2.07, O86 2.08, O105 2.12, O96 2.18, O81 2.22, O100 2.26, F111 2.19", "F109": "Hf88 2.09", "F111": "H112 1.05, Hf93 2.19", "H112": "F111 1.05"}, "bader_charges_e": {"Hf93": 2.75, "F109": -0.77, "F111": -0.77, "H112": 0.74, "sum over the atoms from the gas": -0.02}, "gap_eV": {"r²SCAN+rVV10": 4.54, "HSE06-D3(BJ)": 5.67}, "dipole_e_Å": 0.01, "other_bonds_since_the_reactants": "Hf93–F111 formed"}, {"state": "the path's start", "is": "no minimum, but the point from which DFT's free relaxation began, as the potential's search placed it", "energy_eV": -0.17, "lengths_Å": {"Hf99–F111": 3.81, "O106–H112": 2.62, "F111–H112": 0.92, "O106–Hf82": 2.21, "O106–Hf99": 2.15}}, {"state": "the path's end", "is": "a minimum", "energy_eV": -1.2, "lengths_Å": {"Hf99–F111": 1.95, "O106–H112": 0.97, "F111–H112": 2.12, "O106–Hf82": 2.26, "O106–Hf99": 2.47}, "stiff_vibrations_per_cm": [1658, 2586, 3750], "bonded_neighbours_Å": {"Hf82": "O85 2.07, O103 2.09, O76 2.12, O75 2.12, O64 2.15, O79 2.18, O106 2.26", "Hf99": "F111 1.95, O96 2.04, O78 2.09, O75 2.14, O105 2.17, O102 2.30, O106 2.47", "O106": "H112 0.97, H110 1.03, Hf82 2.26, Hf99 2.47", "F111": "Hf99 1.95", "H112": "O106 0.97"}, "bader_charges_e": {"Hf82": 2.71, "Hf99": 2.75, "O106": -1.29, "F111": -0.74, "H112": 0.64}, "gap_eV": {"r²SCAN+rVV10": 4.56, "HSE06-D3(BJ)": 5.68}, "dipole_e_Å": -0.16}, {"state": "the surface after the step", "is": "a minimum", "lengths_Å": {"Hf99–F111": 2.13}, "bonded_neighbours_Å": {"Hf82": "O85 2.06, O103 2.06, O64 2.15, O79 2.17, O76 2.17, O75 2.22, F111 2.15", "Hf99": "O75 1.99, O78 2.09, O96 2.13, O105 2.16, O102 2.18, F111 2.13", "F111": "Hf99 2.13, Hf82 2.15"}, "bader_charges_e": {"Hf82": 2.73, "Hf99": 2.74, "F111": -0.78}, "gap_eV": {"r²SCAN+rVV10": 4.53, "HSE06-D3(BJ)": 5.63}, "band_edges_from_the_vacuum_eV": {"r²SCAN+rVV10": {"highest_filled": -6.94, "lowest_empty": -2.4}, "HSE06-D3(BJ)": {"highest_filled": -7.62, "lowest_empty": -1.99}}, "dipole_e_Å": -0.05, "other_bonds_since_the_reactants": "Hf82–F111 formed"}, {"state": "the leaving gas", "is": "a molecule of H₂O", "lengths_Å": {"O106–H112": 0.96}, "stiff_vibrations_per_cm": [1642, 3811, 3912], "bonded_neighbours_Å": {"O106": "H112 0.96, H110 0.96", "H112": "O106 0.96"}, "bader_charges_e": {"O106": -1.14, "H112": 0.57}, "homo_lumo_gap_eV": {"r²SCAN+rVV10": 7.22, "HSE06-D3(BJ)": 7.97}}]}, "structures": {"about": "Positions in Å of the reacting groups and the atoms that hold them, with the vacuum along +z. The minima and saddles are r²SCAN+rVV10's. The slab is periodic in its plane, so two bonded atoms may be printed a cell apart.", "the path's start": "O64 1.77 1.84 11.07; O75 -0.30 2.53 12.34; O76 2.54 -0.09 12.61; O78 -3.02 3.55 12.61; O79 2.40 3.66 12.85; Hf82 1.49 1.71 13.24; O85 0.25 0.14 13.77; O96 -0.04 5.06 13.48; Hf99 -1.28 3.50 13.80; O102 -2.39 1.60 14.25; O103 3.26 1.67 14.32; O105 -2.35 5.34 14.33; O106 0.41 2.72 14.88; H110 0.92 3.47 15.26; F111 -1.03 3.40 17.60; H112 -0.35 2.81 17.39", "the path's end": "O64 1.79 1.83 11.04; O75 -0.26 2.51 12.41; O76 2.55 -0.11 12.58; O78 -3.04 3.56 12.64; O79 2.41 3.64 12.85; Hf82 1.54 1.66 13.17; O85 0.29 0.15 13.83; O96 -0.04 5.06 13.54; Hf99 -1.37 3.56 13.91; O102 -2.39 1.51 14.14; O103 3.29 1.64 14.30; O105 -2.39 5.44 14.26; O106 0.70 2.76 14.97; H110 1.15 3.64 15.26; F111 -1.55 3.42 15.84; H112 0.29 2.37 15.75"}, "run_times": ["search for the lowest product with the learned potential PET-MAD and D3(BJ) (110 atoms): 1,038 s on 16 vCPUs (AMD EPYC).", "r²SCAN+rVV10 relaxation, with the learned potential PET-MAD choosing the steps, 12 runs (108 to 112 atoms): 44 to 209 s each on 16 vCPUs (AMD EPYC, AMD EPYC 9755, Intel Xeon).", "r²SCAN+rVV10 single point, with a search for lower electronic states, 14 runs (108 to 112 atoms): 79 to 258 s each on 16 vCPUs (AMD EPYC, AMD EPYC 9755, Intel Xeon Platinum 8488C).", "r²SCAN+rVV10 relaxation of a molecule in the DFT code, with the learned potential PET-MAD choosing the steps, 2 runs (2 to 3 atoms): 11 to 20 s each on 8 vCPUs (AMD EPYC).", "r²SCAN+rVV10 single point of a molecule in the DFT code, with a search for lower electronic states, 2 runs (2 to 3 atoms): 13 to 17 s each on 8 vCPUs (AMD EPYC).", "relaxations with the learned potential PET-MAD and D3(BJ) (110 atoms): 267 s on 8 vCPUs (AMD EPYC).", "search for the step's paths with the learned potential PET-MAD and D3(BJ) (112 atoms): 2,033 s on 16 vCPUs (AMD EPYC).", "starts for a second search with the learned potential PET-MAD and D3(BJ) (112 atoms): 263 s on 8 vCPUs (AMD EPYC).", "searches for saddles and their ends with a learned potential, and not DFT (112 atoms): 57 s on one shared H100.", "single points on a second search's paths with the learned potential PET-MAD and D3(BJ) (112 atoms): 264 s on 4 vCPUs (AMD EPYC).", "r²SCAN+rVV10 search for saddles and their ends in the DFT code, with the learned potential PET-MAD choosing the steps (112 atoms): 260 s on 16 vCPUs (AMD EPYC).", "rev-vdW-DF2 single point, with a search for lower electronic states, 2 runs (109 to 110 atoms): 50 to 66 s each on 16 vCPUs (AMD EPYC, Intel Xeon).", "RPBE single point, with a search for lower electronic states, 2 runs (109 to 110 atoms): 38 to 39 s each on 16 vCPUs (AMD EPYC).", "HSE06-D3(BJ) single point, with a search for lower electronic states (109 atoms): 21 s on one H100.", "ωB97M-V single point, with a search for lower electronic states (109 atoms): 51 s on one H100.", "rev-vdW-DF2 single point of a molecule in the DFT code, with a search for lower electronic states, 2 runs (2 to 3 atoms): 9 to 13 s each on 8 vCPUs (AMD EPYC).", "RPBE single point of a molecule in the DFT code, with a search for lower electronic states, 2 runs (2 to 3 atoms): 6 s each on 8 vCPUs (AMD EPYC).", "HSE06-D3(BJ) single point of a molecule in the DFT code, with a search for lower electronic states, 2 runs (2 to 3 atoms): 12 s each on 8 vCPUs (AMD EPYC).", "ωB97M-V single point of a molecule in the DFT code, with a search for lower electronic states, 2 runs (2 to 3 atoms): 30 to 32 s each on 8 vCPUs (AMD EPYC).", "HSE06-D3(BJ) single point, with a search for lower electronic states (110 atoms): 20 s on one H200.", "ωB97M-V single point, with a search for lower electronic states (110 atoms): 53 s on one H200.", "rev-vdW-DF2 single points on 3 structures in the DFT code, with a search for lower electronic states (112 atoms): 333 s on 16 vCPUs (AMD EPYC 9755).", "RPBE single points on 3 structures in the DFT code, with a search for lower electronic states (112 atoms): 360 s on 16 vCPUs (AMD EPYC 9755).", "HSE06-D3(BJ) single points on 3 structures in the DFT code, with a search for lower electronic states (112 atoms): 56 s on one H100.", "ωB97M-V single points on 3 structures in the DFT code, with a search for lower electronic states (112 atoms): 166 s on one H100.", "r²SCAN+rVV10 force constants by finite differences in the DFT code, 4 runs (109 to 112 atoms): 388 to 1,512 s each on 16 vCPUs (AMD EPYC, AMD EPYC 9755).", "r²SCAN+rVV10 force constants by finite differences in the DFT code, 2 runs (2 to 3 atoms): 25 to 34 s each on 8 vCPUs (AMD EPYC)."]}